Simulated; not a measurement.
{"formula": "Cd3BeSe4", "space_group": "P-43m", "property": "orbital make-up of the electronic states", "method": {"name": "r²SCAN+rVV10, with Löwdin's projections of the states", "program": "our DFT code", "known_error": "In our tests on 61 crystals, our DFT code and VASP agreed within 0.05 eV on a centre and 1 point on a share nine times in ten, but another choice of orbitals often changes a share by 10 to 60% of itself, and typically moves a centre by 0.1 eV, or by 0.3 for an early metal's d and 0.7 for a metal's p."}, "notes": ["Our DFT code projects the states on free atoms' orbitals, made orthogonal by Löwdin's method, and our own script averages over energy, so counts and shares are approximate.", "A shell's centre is the mean energy of the middle 80% of its filled states, over all its element's atoms, and its marks are the means around their 10% and 90% points. Its count includes its share of the bonds, so a formally empty shell has one too.", "In our tests against measurement (in arXiv:1505.05245 and arXiv:2007.11150), r²SCAN put the d states of Zn and Cd 1.6 to 3.2 eV too high.", "Energies are from the valence-band top, and states are counted down to −17 eV. A shell may have gaps between its marks, so its centre is a mean and needn't be a level. Weight in a distant band can pull a mark far out, and the centre too.", "The shares of the highest filled and the lowest empty state are means over any states that are degenerate with them. Those within 0.3 eV can differ, since a flatter band nearby can outweigh that state.", "These states are calculated without spin–orbit coupling, which would split Se 4p.", "The remaining notes are on the crystal's structure and ground state.", "The gap in r²SCAN+rVV10 is typically 20 to 30% too narrow, by our tests."], "caution": "Some of these results are doubtful; see the notes after them.", "values": {"filled_shells": {"Cd 4d": {"electrons_per_atom": 10.0, "centre_eV": -7.81, "lower_mark_eV": -8.0, "upper_mark_eV": -7.5}, "Se 4p": {"electrons_per_atom": 5.0, "centre_eV": -2.09, "lower_mark_eV": -4.6, "upper_mark_eV": -0.4}}, "shares_within_0.3_eV_of_the_valence_band_top_percent": {"Se 4p": 92, "Cd 4d": 5, "the rest": 3}, "shares_within_0.3_eV_of_the_conduction_band_bottom_percent": {"Se 4p": 11, "the rest": 89}, "shares_of_the_highest_filled_state_percent": {"Se 4p": 92, "Cd 4d": 5, "the rest": 3}, "shares_of_the_lowest_empty_state_percent": {"Se 4p": 3, "the rest": 97}}, "structure": {"cell": {"a": 5.855}, "sites": [["Cd", "3c", 0, 0.5, 0.5], ["Be", "1a", 0, 0, 0], ["Se", "4e", 0.2238, 0.2238, 0.2238]], "relaxed_in": "r²SCAN+rVV10", "starting_structure": "a calculated one from the Alexandria database"}, "ground_state": {"method": "r²SCAN+rVV10", "program": "our DFT code", "energy_above_hull_meV_per_atom": 37, "magnetic_order": "none"}, "notes_on_the_results": {"notes": ["At the conduction-band bottom the band is so light that few k-points lie near it, so the shares within 0.3 eV of it may be off by 10 points.", "The rest of the states lies in shells that aren't named, such as most elements' outer s, or in no orbital, as between the atoms. At the conduction-band bottom it is so large that the named shells are a poor description. Most metals' empty p shells aren't projected on, so their neighbours' counts and shares take in part of that weight."]}, "run_times": {"this_property": ["Our DFT code, r²SCAN+rVV10 single point with density of states (8 atoms, 5×5×5 k-mesh, 10×10×10 k-mesh for the density of states): 11 s on 16 vCPUs (AMD EPYC)."]}}